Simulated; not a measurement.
{"title": "A matched pair for the selective deposition of Ru: RuO₄, with pyrrole as the inhibitor, on Cu(111) and on SiOCH", "precursor": "RuO₄ [ruthenium tetroxide]", "inhibitor": "pyrrole", "co-reactant": "H₂ [hydrogen]", "series": ["Selective deposition: RuO₄ [ruthenium tetroxide], after each inhibitor, on two surfaces. The first is bare Cu(111), and the second is methylated amorphous SiO₂ (a model of SiOCH), with 2.8 Si–CH₃ and 1.4 OH per nm²"], "method": "Plane-wave PAW DFT, on periodic slabs. Learned potentials quenched any glass and proposed the poses and paths, and r²SCAN+rVV10 refined the lowest, so it gives the structures, bond lengths and charges. The other functionals' energies are single points on those structures, with hybrids only where the slab has a gap. A lower pose or path may exist, and only a few sorts of first reaction were searched. On a layer those were up to three sorts at what is left of the surface, and one attack on the inhibitor.", "known_errors": "Such calculations failed our test of whether they predict a measured selectivity. A kinetic rule, which we fixed beforehand, turned their energies into a call of growth on one surface, on the other, or with no selectivity. It was right for 22 of 50 published cases (44%), where always saying “no selectivity” is right for 25. Of the 25 selective cases it got 6 and had 3 backwards, and it called 9 of the other 25 selective. Where all the functionals agreed it was right for 19 of 38. On 24 further cases it got 11, as does that same guess. This tests the slabs, the energies and that rule together, and says nothing of any one energy's accuracy. The simpler comparisons of rates that are given here weren't tested themselves, and neither they nor the methods' agreement should be read as a forecast of whether or where a film grows. Each surface is one small, ideal patch, which is taken to stay as it is. A rate is that of the most reactive site that was found, however scarce, so a face with few such sites can seem as reactive as one with many. Steps, grain boundaries, dirt, later reactions, the precursor's decomposition in the gas and the growth of nuclei are left out, so a ratio of first steps' rates isn't a film's selectivity. This method's transition states missed our check against measurements: r²SCAN+rVV10 put 18 of 19, mostly of small molecules on silicon and metals, lower against the gas than experiments do, and was off by 0.38 eV on average (76% of their mean size, or 3.7 decades in a rate at 250 °C), and rev-vdW-DF2 by 0.30 eV (59%). A second check judged r²SCAN+rVV10's mean errors by pass marks that we fixed beforehand. Its measurements are mostly of small molecules, and its desorptions mostly of weakly bound ones, near 200 K. The 55 free-energy barriers to desorption from metals were 22% off, mostly too high, which passes, but is no better than guessing one value for all (rev-vdW-DF2 was 30% off, mostly too low, and misses). Without Au and Ag r²SCAN+rVV10's error is 32%, which would miss. The 31 on bare oxides and graphite were 18% off, which passes (rev-vdW-DF2 was 29% off, and misses). The 20 prefactors of desorption were 1.5 decades off, mostly too high, which only just passes, but is no better than guessing one value for all. The 16 free-energy barriers to a first reaction on metals were 26% off, mostly too low, which misses (rev-vdW-DF2 was 26% off, mostly too low, and misses). The 14 free-energy barriers to a layer's decomposition on metals were 51% off, mostly too high, which misses, and is no better than guessing one value for all (rev-vdW-DF2 was 50% off, and misses). The worst was four times too high, in a perfect layer that left its fragments no free site, and 3 more layers gave no value. The 10 chances that a precursor reacts at a collision were 4.2 decades off, too high in 8, which misses, and is no better than guessing one value for all (rev-vdW-DF2 was 4.0 decades off, too high in 8, and misses). About half of those references are our estimates from the dose that saturates a face, whereas the calculation is for its best site. The 12 chances that H₂ or CH₄ reacts at a collision with a metal were 1.6 decades off, too high in 12, which passes (rev-vdW-DF2 was 1.0 decades off, too high in 10, and passes). The 43 full layers' densities were 27% off, which misses. On metals the outcome was right for 42 of 43 molecules that react on heating, and 18 of 27 that leave whole, which misses. Another 5 of its slowest cases hadn't ended. No rate was checked for a precursor of Mo, Ru or Hf, on a native oxide, or for any precursor on a layer. The SiOCH slab may not be in its lowest form. ", "definitions": "Energies are electronic ones, in eV, with no zero-point term. A binding energy, a top and a reaction energy count from the surface and the molecule apart, and are negative where they lie lower. A reaction's top is its highest saddle, or what stands in for one, and its products may lie higher still. Its barrier is that top above the whole molecule's bound state, as it's given. No barrier was searched between that state and the gas or a path's start, so the desorption barrier is taken as the binding's size. A reaction's values are those of the site where its path was followed, and its product may lie lower at another. A table of the fastest reaction's rates takes each method's own fastest at each temperature. But on a layer each reaction's way in from the gas was followed too, and gives the top where it's the harder step. A layer's loss counts from the intact layer, with any co-reactant apart. It's that of one of the better-held molecules, so a weaker one may go sooner, and the last ones later. A method that has no value for it is given r²SCAN+rVV10's in the fates. Those and the uptakes are a freshly dosed layer's, before any co-reactant. A star marks what is bound to the surface, and ·H a molecule or ligand that has taken up a hydrogen.", "rates": {"about": "Rates are by transition-state theory, from each named method's energies on r²SCAN+rVV10's structures, with a value for each temperature. The spread is the range of the methods' logarithms. rev-vdW-DF2 and optB88-vdW are close kin, so their agreement shows little. Gases are ideal, with their translation, rigid rotation, symmetry number and spin. Calculated vibrations are r²SCAN+rVV10's harmonic ones, of the whole molecule and of the surface's light atoms that it engages. A small imaginary one counts as real, and any under 50 cm⁻¹ is raised to that. Vibrations from the clean face are r²SCAN+rVV10's harmonic ones for the same sort of state without the inhibitor, so they leave out any entropy that crowding takes. Estimated vibrations come from a rule of ours, which turns a gas's rigid motions into soft vibrations and is fitted to calculated ones, so their prefactors are only typical ones. On 919 calculated states, most of them outside that fit, it misses the free energy's thermal part by 12% on average (about 13-fold in a rate at 280 °C), and by far more with bulky ligands, so it's shifted to match a like calculated state where there is one. Every site is taken to cover 0.2 nm², to match the calculated one, to ignore its neighbours and to trap each molecule that strikes it while it's empty. Desorption follows from that by detailed balance. “At once” marks a constant over kT/h, about 10¹³ s⁻¹, where this theory fails and no spread is given. A reaction's rate is how fast an unreacted site is converted for good, if that were its only reaction. A product can fall back until its by-product leaves, or until a further step uses it up, which is assumed to take a second. Only the time that a site spends unreacted is counted, so a rate can exceed that step's. A layer's group that leaves as a molecule counts as lost only once it's in the gas. An H atom that splits off an arriving molecule on a metal is assumed not to return. The rate includes the wait for a molecule, so it can't exceed the collisions, and methods that all reach that limit may still differ on the barrier. Tunnelling, other conformers and a weakly bound molecule's free gliding are left out, so the spread isn't the whole error. These are single steps on an ideal face, and not rates of growth.", "celsius": [150, 250, 350], "pressures_Pa": {"precursor": 10, "inhibitor": 100, "co-reactant": 100}}, "surfaces": {"Cu(111)": {"is": "bare Cu(111)", "work_function_eV": {"r²SCAN+rVV10": 4.93}}, "SiOCH": {"is": "methylated amorphous SiO₂ (a model of SiOCH), with 2.8 Si–CH₃ and 1.4 OH per nm²", "note": "This is one patch of 1.5 nm² of one glass, whose sites differ from each other and from other patches'. It has strained small rings, and hollows about 5 Å deep. Its methyls are all on top, where a real low-k film also has them inside, and often pores.", "slab's_band_edges_from_the_vacuum_eV": {"r²SCAN+rVV10": {"highest_filled": -7.73, "lowest_empty": -1.43}, "HSE06-D3(BJ)": {"highest_filled": -8.57, "lowest_empty": -1.24}}}}, "precursor_on_the_clean_surfaces": {"Cu(111)": {"cell": "0.88 nm², 64 atoms before the gas, 4×4 k-points and 540 eV", "whole_molecule": {"held_by": "9 bonds between its O and the face's Cu and 1 bond between its Ru and the face's Cu", "shortest_distances_Å": {"its O to the face's Cu": 1.97, "its Ru to the face's Cu": 2.66}, "its_most_stretched_bond": "Ru–O, by 14%", "bader_charge_of_the_bound_molecule_e": -1.94, "binding_energy_eV": {"r²SCAN+rVV10": -3.62, "rev-vdW-DF2": -2.58, "optB88-vdW": -2.7, "spread": "1.04 eV (29%)"}, "vibrations": "calculated", "desorption": {"log10_prefactor_per_second_at_250_C": 16.9, "log10_rate_constant_per_second": {"r²SCAN+rVV10": [-25.5, -17.4, -11.9], "rev-vdW-DF2": [-13.1, -7.3, -3.5], "optB88-vdW": [-14.5, -8.4, -4.4], "spread": [12.4, 10.1, 8.4]}}}, "fastest_reaction_by_r²SCAN+rVV10_at_250_C": {"equation": "RuO₄ → RuO₃* + O*", "doubts": ["Some of these results are doubtful; see the notes after them."], "sort": "scission of its Ru–O bond", "lengths_at_its_top_Å": {"Ru–O, parting": 2.71}, "bader_charge_of_the_gas's_atoms_at_its_end_e": -2.28, "barrier_eV": {"r²SCAN+rVV10": 0.81, "rev-vdW-DF2": 0.79, "optB88-vdW": 0.8, "spread": "0.02 eV (2%)"}, "top_eV": {"r²SCAN+rVV10": -2.81, "rev-vdW-DF2": -1.79, "optB88-vdW": -1.9, "spread": "1.02 eV (36%)"}, "reaction_energy_eV": {"r²SCAN+rVV10": -3.31, "rev-vdW-DF2": -2.19, "optB88-vdW": -2.28, "spread": "1.12 eV (34%)"}, "vibrations": "calculated", "log10_prefactor_per_second_at_250_C": 13.0, "notes_on_the_results": {"doubts": ["By r²SCAN+rVV10 at 250 °C its product mostly falls back, so its rate rests on the assumed further step, and would be higher if that is quicker, as when its parts move apart on the metal or one of them desorbs.", "One of its bonds parts where no saddle was located, so its saddle is that of another stage.", "Its reaction energy is that of a lower form of the product, to which no way was calculated."]}}, "log10_rate_of_the_fastest_reaction_per_site_per_second": {"r²SCAN+rVV10": [-3.0, -2.3, -1.9], "rev-vdW-DF2": [-3.9, -3.1, -2.5], "optB88-vdW": [-4.2, -3.3, -2.7], "spread": [1.2, 1.0, 0.8]}}, "SiOCH": {"cell": "1.45 nm², 109 atoms before the gas, 1×1 k-points and 540 eV", "doubts": ["Some of these results are doubtful; see the notes after them."], "whole_molecule": {"held_by": "1 hydrogen bond between its O and the face's H", "shortest_distances_Å": {"its O to the face's H": 2.04}, "bader_charge_of_the_bound_molecule_e": -0.03, "binding_energy_eV": {"r²SCAN+rVV10": -0.6, "rev-vdW-DF2": -0.48, "optB88-vdW": -0.69, "HSE06-D3(BJ)": -0.7, "ωB97M-V": -0.58, "spread": "0.22 eV (37%)"}, "vibrations": "calculated", "desorption": {"log10_prefactor_per_second_at_250_C": 15.4, "log10_rate_constant_per_second": {"r²SCAN+rVV10": [9.5, 10.7, 11.4], "rev-vdW-DF2": [11.0, 11.9, 12.5], "optB88-vdW": [8.5, 9.8, 10.7], "HSE06-D3(BJ)": [8.4, 9.8, 10.6], "ωB97M-V": [9.8, 10.9, 11.6], "spread": [2.6, 2.1, 1.9]}}}, "fastest_reaction_by_r²SCAN+rVV10_at_250_C": {"equation": "C–H* + RuO₄ → C–(RuO₄·H)*", "doubts": ["Some of these results are doubtful; see the notes after them."], "sort": "addition of the face's C–H to two of its oxo ligands", "lengths_at_its_top_Å": {"C–H, parting": 1.49, "H–O, forming": 1.12, "O–C, forming": 2.27}, "bader_charge_of_the_gas's_atoms_at_its_end_e": -1.21, "barrier_eV": {"r²SCAN+rVV10": 1.39, "rev-vdW-DF2": 1.3, "optB88-vdW": 1.37, "HSE06-D3(BJ)": 1.3, "ωB97M-V": 1.37, "spread": "0.09 eV (6%)"}, "top_eV": {"r²SCAN+rVV10": 0.78, "rev-vdW-DF2": 0.83, "optB88-vdW": 0.68, "HSE06-D3(BJ)": 0.6, "ωB97M-V": 0.79, "spread": "0.23 eV (29%)"}, "reaction_energy_eV": {"r²SCAN+rVV10": -1.36, "rev-vdW-DF2": -1.07, "optB88-vdW": -1.23, "HSE06-D3(BJ)": -2.16, "ωB97M-V": -2.54, "spread": "1.47 eV (108%)"}, "vibrations": "calculated", "log10_prefactor_per_second_at_250_C": 11.5, "notes_on_the_results": {"doubts": ["Its reaction energy is that of a lower form of the product, to which no way was calculated."]}}, "log10_rate_of_the_fastest_reaction_per_site_per_second": {"r²SCAN+rVV10": [-8.9, -7.2, -6.0], "rev-vdW-DF2": [-9.5, -7.7, -6.4], "optB88-vdW": [-7.7, -6.3, -5.2], "HSE06-D3(BJ)": [-6.7, -5.4, -4.5], "ωB97M-V": [-9.0, -7.3, -6.1], "spread": [2.8, 2.3, 1.9]}, "other_reactions": [{"equation": "O–H* + RuO₄ → O–RuO₃(OH)*", "r²SCAN+rVV10": {"top_eV": 0.74, "reaction_energy_eV": 0.54}, "notes_on_the_results": {"doubts": ["At 250 °C its product mostly falls back."]}}], "notes_on_the_results": {"doubts": ["The search for poses also met a reacted state at about -1.7 eV in r²SCAN+rVV10, below the bound molecule and every product on the surface that is given. No path to it is given, so the molecule may be held more firmly than these values and rates suggest."]}}}, "inhibitor_on_the_clean_surfaces": {"Cu(111)": {"cell": "0.88 nm², 64 atoms before the gas, 4×4 k-points and 510 eV", "whole_molecule": {"held_by": "no bond or hydrogen bond, going by distances", "shortest_distances_Å": {"its C to the face's Cu": 2.63}, "bader_charge_of_the_bound_molecule_e": 0.1, "binding_energy_eV": {"r²SCAN+rVV10": -0.9, "rev-vdW-DF2": -0.64, "optB88-vdW": -0.7, "spread": "0.26 eV (29%)"}, "vibrations": "calculated", "desorption": {"log10_prefactor_per_second_at_250_C": 15.9, "log10_rate_constant_per_second": {"r²SCAN+rVV10": [6.4, 8.3, 9.5], "rev-vdW-DF2": [9.5, 10.7, 11.5], "optB88-vdW": [8.7, 10.1, 11.1], "spread": [3.1, 2.4, 2.0]}}}, "fastest_reaction_by_r²SCAN+rVV10_at_250_C": {"equation": "pyrrole → NC₄H₄* + H*, by N–H scission", "doubts": ["Some of these results are doubtful; see the notes after them."], "sort": "scission of its N–H bond", "lengths_at_its_top_Å": {"N–H, parting": 1.52}, "bader_charge_of_the_gas's_atoms_at_its_end_e": -0.76, "barrier_eV": {"r²SCAN+rVV10": 1.14, "rev-vdW-DF2": 1.24, "optB88-vdW": 1.34, "spread": "0.20 eV (18%)"}, "top_eV": {"r²SCAN+rVV10": 0.24, "rev-vdW-DF2": 0.59, "optB88-vdW": 0.64, "spread": "0.40 eV (167%)"}, "vibrations": "calculated", "log10_prefactor_per_second_at_250_C": 12.6, "notes_on_the_results": {"doubts": ["By r²SCAN+rVV10 at 250 °C its H could return within a second, so its rate holds only if that H is carried off.", "Its reaction energy is that of a lower form of the product, to which no way was calculated."]}}, "log10_rate_of_the_fastest_reaction_per_site_per_second": {"r²SCAN+rVV10": [0.7, 0.9, 1.1], "rev-vdW-DF2": [-3.4, -2.4, -1.7], "optB88-vdW": [-4.0, -2.9, -2.1], "spread": [4.7, 3.8, 3.2]}, "other_reactions": [{"equation": "pyrrole → C₄H₄N* + H*, by C–H scission", "doubts": ["Some of these results are doubtful; see the notes after them."], "r²SCAN+rVV10": {"top_eV": 0.49}, "notes_on_the_results": {"doubts": ["Its reaction energy is that of a lower form of the product, to which no way was calculated."]}}]}, "SiOCH": {"cell": "1.45 nm², 109 atoms before the gas, 1×1 k-points and 540 eV", "whole_molecule": {"held_by": "1 hydrogen bond between its H and the face's O", "shortest_distances_Å": {"its H to the face's O": 2.13}, "bader_charge_of_the_bound_molecule_e": 0.03, "binding_energy_eV": {"r²SCAN+rVV10": -0.69, "rev-vdW-DF2": -0.64, "optB88-vdW": -0.81, "HSE06-D3(BJ)": -0.75, "ωB97M-V": -0.71, "spread": "0.17 eV (25%)"}, "vibrations": "calculated", "desorption": {"log10_prefactor_per_second_at_250_C": 16.1, "log10_rate_constant_per_second": {"r²SCAN+rVV10": [9.2, 10.6, 11.5], "rev-vdW-DF2": [9.9, 11.1, 11.9], "optB88-vdW": [7.9, 9.5, 10.5], "HSE06-D3(BJ)": [8.6, 10.1, 11.0], "ωB97M-V": [9.0, 10.4, 11.3], "spread": [2.0, 1.6, 1.4]}}}, "fastest_reaction_by_r²SCAN+rVV10_at_250_C": {"equation": "OH* + pyrrole → NC₄H₄* + H₂O", "sort": "condensation of its N–H with the face's O–H group", "lengths_at_its_top_Å": {"N–H, parting": 1.39, "Si–O, parting": 1.79, "H–O, forming": 1.13, "Si–N, forming": 2.03}, "barrier_eV": {"r²SCAN+rVV10": 2.01, "rev-vdW-DF2": 1.95, "optB88-vdW": 2.05, "HSE06-D3(BJ)": 2.08, "ωB97M-V": 2.09, "spread": "0.14 eV (7%)"}, "top_eV": {"r²SCAN+rVV10": 1.31, "rev-vdW-DF2": 1.31, "optB88-vdW": 1.24, "HSE06-D3(BJ)": 1.33, "ωB97M-V": 1.38, "spread": "0.14 eV (11%)"}, "reaction_energy_with_the_by_product_in_the_gas_eV": {"r²SCAN+rVV10": 0.39, "rev-vdW-DF2": 0.37, "optB88-vdW": 0.28, "HSE06-D3(BJ)": 0.3, "ωB97M-V": 0.32, "spread": "0.11 eV (28%)"}, "desorption_barrier_of_the_by_product_eV": {"r²SCAN+rVV10": 0.38, "rev-vdW-DF2": 0.33, "optB88-vdW": 0.4, "HSE06-D3(BJ)": 0.34, "ωB97M-V": 0.36, "spread": "0.07 eV (18%)"}, "vibrations": "calculated", "log10_prefactor_per_second_at_250_C": 11.7}, "log10_rate_of_the_fastest_reaction_per_site_per_second": {"r²SCAN+rVV10": [-14.5, -11.6, -9.6], "rev-vdW-DF2": [-14.4, -11.5, -9.5], "optB88-vdW": [-13.6, -10.8, -9.0], "HSE06-D3(BJ)": [-14.7, -11.7, -9.7], "ωB97M-V": [-15.2, -12.2, -10.1], "spread": [1.6, 1.4, 1.1]}, "other_reactions": [{"equation": "pyrrole → NC₄H₄* + H*, by N–H scission, opening one of the face's Si–O bonds", "r²SCAN+rVV10": {"top_eV": 1.43}, "notes_on_the_results": {"doubts": ["At 250 °C its product mostly falls back."]}}]}}, "inhibitor_layers": {"Cu(111)": {"form": "a layer of C₄H₄N from pyrrole, held by N–Cu and C–Cu bonds (pyrrole → C₄H₄N* + ½ H₂)", "molecules_in_the_cell": 6, "molecules_per_nm2": 4.0, "height_Å": 3.9, "bonds_to_the_face": {"C–Cu": {"for_each_molecule": 1.2, "mean_Å": 2.24}, "N–Cu": {"for_each_molecule": 1.2, "mean_Å": 2.02}}, "share_of_the_face_hidden_from_above": 0.91, "widest_opening_from_above_Å": 2.5, "widest_opening_with_one_missing_Å": 2.8, "energy_of_adding_the_first_eV": {"r²SCAN+rVV10": -0.52, "rev-vdW-DF2": -0.14, "optB88-vdW": -0.16, "spread": "0.38 eV (73%)"}, "loss_by_H₂": {"equation": "C₄H₄N* + H₂ → pyrrole + H*", "doubts": ["Some of these results are doubtful; see the notes after them."], "top_eV": {"r²SCAN+rVV10": 0.73, "rev-vdW-DF2": 0.81, "optB88-vdW": 0.86, "spread": "0.13 eV (18%)"}, "reaction_energy_with_the_by_product_in_the_gas_eV": {"r²SCAN+rVV10": 0.36, "rev-vdW-DF2": 0.19, "optB88-vdW": 0.34, "spread": "0.17 eV (47%)"}, "the_same_with_the_product_settled_to_a_lower_form_which_the_rates_do_not_use_eV": {"r²SCAN+rVV10": 0.12, "rev-vdW-DF2": 0.02, "optB88-vdW": 0.2, "spread": "0.18 eV (150%)"}, "vibrations": "calculated", "log10_rate_per_molecule_per_second": {"r²SCAN+rVV10": [-5.1, -3.4, -2.3], "rev-vdW-DF2": [-6.1, -4.2, -2.9], "optB88-vdW": [-6.7, -4.7, -3.4], "spread": [1.6, 1.3, 1.1]}, "notes_on_the_results": {"doubts": ["The layer is crowded, in that its weakest molecule gains 0.3 eV less than a lone one in r²SCAN+rVV10. Any one molecule's loss can relieve that, so a fast loss may only thin the layer."]}}, "notes_on_the_results": {"doubts": ["At 200 °C, with the inhibitor at 100 Pa and what it gives off at 0.1 Pa, this layer's free energy is about 0.5 eV a cell above that of a layer of 3 molecules, by r²SCAN+rVV10 and a lone molecule's thermal terms. So it would fill only with more of the inhibitor, or less of that gas."]}}, "SiOCH": {"no_layer": "No layer was built, since by r²SCAN+rVV10 the whole molecule leaves within a second even at 100 °C, and no reaction that was found would leave a lasting product within an hour at 1 kPa and up to 400 °C."}}, "precursor_on_a_full_layer": {"Cu(111)": {"cell": "1.48 nm², with 162 atoms in the slab and its layer, 2×2 k-points and a cutoff of 540 eV", "not_searched": ["No further reaction was searched, since in the learned potential the precursor reacts freely with the face itself."], "whole_molecule": {"held_by": "bonding of its O to the face's Cu and bonding of its Ru to the face's Cu", "shortest_distances_Å": {"its O to the face's Cu": 1.94}, "height_of_its_Ru_above_the_undisturbed_layer's_highest_heavy_atom_Å": -1.7, "bader_charge_of_the_bound_molecule_e": -2.06, "binding_energy_eV": {"r²SCAN+rVV10": -3.3, "rev-vdW-DF2": -2.3, "optB88-vdW": -2.51, "spread": "1.00 eV (30%)"}, "vibrations": "estimated", "desorption": {"log10_prefactor_per_second_at_250_C": 17.0, "log10_rate_constant_per_second": {"r²SCAN+rVV10": [-22.2, -14.7, -9.6], "rev-vdW-DF2": [-10.3, -5.1, -1.5], "optB88-vdW": [-12.8, -7.1, -3.2], "spread": [11.9, 9.6, 8.1]}}}, "fastest_reaction_by_r²SCAN+rVV10_at_250_C": {"equation": "RuO₄ → RuO₃* + O*", "doubts": ["Some of these results are doubtful; see the notes after them."], "sort": "scission of its Ru–O bond", "lengths_at_its_top_Å": {"Ru–O, parting": 2.32}, "barrier_eV": {"r²SCAN+rVV10": 1.08, "rev-vdW-DF2": 1.16, "optB88-vdW": 1.18, "spread": "0.10 eV (9%)"}, "top_eV": {"r²SCAN+rVV10": -2.23, "rev-vdW-DF2": -1.15, "optB88-vdW": -1.34, "spread": "1.08 eV (48%)"}, "reaction_energy_eV": {"r²SCAN+rVV10": -2.74, "rev-vdW-DF2": -1.71, "optB88-vdW": -1.85, "spread": "1.03 eV (38%)"}, "vibrations": "from the clean face and estimated", "log10_prefactor_per_second_at_250_C": 13.2, "notes_on_the_results": {"doubts": ["By r²SCAN+rVV10 at 250 °C its product mostly falls back, so its rate rests on the assumed further step, and would be higher if that is quicker.", "The search moved inhibitors by up to 2.4 Å across the face, and the energies include that. No barrier to those moves was calculated, so the layer may block more than this shows."]}}, "log10_rate_of_the_fastest_reaction_per_site_per_second": {"r²SCAN+rVV10": [-6.6, -5.2, -4.2], "rev-vdW-DF2": [-7.0, -5.5, -4.5], "optB88-vdW": [-7.7, -6.1, -5.0], "spread": [1.1, 0.9, 0.8]}}}, "precursor_on_a_layer_with_one_molecule_missing": {"Cu(111)": {"cell": "1.48 nm², with 153 atoms in the slab and its layer, 2×2 k-points and a cutoff of 540 eV", "not_searched": ["No further reaction was searched, since in the learned potential the precursor reacts freely with the face itself."], "whole_molecule": {"held_by": "bonding of its O to the face's Cu and bonding of its Ru to the face's Cu", "shortest_distances_Å": {"its O to the face's Cu": 1.95}, "height_of_its_Ru_above_the_undisturbed_layer's_highest_heavy_atom_Å": -1.7, "bader_charge_of_the_bound_molecule_e": -2.03, "binding_energy_eV": {"r²SCAN+rVV10": -3.55, "rev-vdW-DF2": -2.56, "optB88-vdW": -2.76, "spread": "0.99 eV (28%)"}, "vibrations": "estimated", "desorption": {"log10_prefactor_per_second_at_250_C": 17.0, "log10_rate_constant_per_second": {"r²SCAN+rVV10": [-25.1, -17.1, -11.6], "rev-vdW-DF2": [-13.4, -7.6, -3.6], "optB88-vdW": [-15.8, -9.5, -5.2], "spread": [11.7, 9.5, 8.0]}}}, "fastest_reaction_by_r²SCAN+rVV10_at_250_C": {"equation": "RuO₄ → RuO₃* + O*", "doubts": ["Some of these results are doubtful; see the notes after them."], "sort": "scission of its Ru–O bond", "lengths_at_its_top_Å": {"Ru–O, parting": 2.86}, "barrier_eV": {"r²SCAN+rVV10": 1.02, "rev-vdW-DF2": 1.06, "optB88-vdW": 1.05, "spread": "0.04 eV (4%)"}, "top_eV": {"r²SCAN+rVV10": -2.53, "rev-vdW-DF2": -1.51, "optB88-vdW": -1.71, "spread": "1.02 eV (40%)"}, "reaction_energy_eV": {"r²SCAN+rVV10": -2.9, "rev-vdW-DF2": -1.93, "optB88-vdW": -2.09, "spread": "0.97 eV (33%)"}, "vibrations": "from the clean face and estimated", "log10_prefactor_per_second_at_250_C": 13.2, "notes_on_the_results": {"doubts": ["By r²SCAN+rVV10 at 250 °C its product mostly falls back, so its rate rests on the assumed further step, and would be higher if that is quicker, as when its parts move apart on the metal or one of them desorbs."]}}, "log10_rate_of_the_fastest_reaction_per_site_per_second": {"r²SCAN+rVV10": [-7.6, -6.0, -4.9], "rev-vdW-DF2": [-7.3, -5.8, -4.7], "optB88-vdW": [-7.9, -6.3, -5.1], "spread": [0.6, 0.5, 0.4]}}}, "comparison": {"about": "These are calculated steps on ideal slabs, and no forecast of whether or where a film grows, even where the methods agree. A rule that we built on such steps called 22 of 50 published cases of selective deposition rightly (44%), where always saying “no selectivity” gets 25. What follows comes from the same states as the rates above. The precursor's uptake is how often an empty site gains it for at least a second. Where the bound molecule stays that long, every collision is assumed to count, less any that a calculated saddle before that state turns back. Otherwise it's the collisions times the chance of its likeliest reaction that leaves its central atom there. It has a range where a product can fall back or carry that atom off, or where the whole molecule, if it ignored its neighbours, would fill most sites but leaves within a second, as the further step that uses that state up takes a second or no time. Where r²SCAN+rVV10 has a by-product leave within that second, its calculated exit is the further step, and gives no range. By our own criterion the inhibitor stays where a lone molecule takes the layer's form within 100 s at 100 Pa, and then can't return to the gas within a second. A form that loses an H to a metal, or an acidic one to a bare metallic nitride's N or a metal's adsorbed O (whose hop to the metal is assumed), stays instead unless it's over 0.2 eV uphill in free energy, with that H adsorbed or gone as H₂ at 0.1 Pa, and always where we lack the H's energy. The layer is then taken to be complete, unless heat removes one of its molecules, or takes one over the top of a scission on a metal (other than a β hydrogen's), within a second, which may only thin it, and the precursor then has no rate. Nor has it where a form that wouldn't last crosses such a top, or loses one of two fragments other than H, sooner than it returns to the gas. Otherwise, where no form stays the surface is taken to be clean, though a few molecules may still break there, and where only another form does, whose layer wasn't calculated, the precursor has no rate. A layer is full by our own cut-off on what a further molecule gains, and a missing molecule's site is as it was before the inhibitor came. Further bonds, cross-links and reactions of a molecule's leftover ligands are left out, and only a few sorts of loss were searched. A form that has given off a by-product is assumed not to return, though on a hydroxylated oxide it might, by taking a neighbouring OH's proton.", "the_inhibitor's_fate": {"Cu(111)": {"note": "These leave out its decomposition, which has no calculated rate.", "r²SCAN+rVV10": ["stays but may not fill its layer", "stays but may not fill its layer", "stays only if its by-product can't return"], "rev-vdW-DF2": ["doesn't stay", "doesn't stay", "doesn't stay"], "optB88-vdW": ["reacts too slowly to stay", "doesn't stay", "doesn't stay"]}, "SiOCH": {"r²SCAN+rVV10": ["reacts too slowly to stay", "reacts too slowly to stay", "reacts too slowly to stay"], "rev-vdW-DF2": ["reacts too slowly to stay", "reacts too slowly to stay", "reacts too slowly to stay"], "optB88-vdW": ["reacts too slowly to stay", "reacts too slowly to stay", "reacts too slowly to stay"], "HSE06-D3(BJ)": ["reacts too slowly to stay", "reacts too slowly to stay", "reacts too slowly to stay"], "ωB97M-V": ["reacts too slowly to stay", "reacts too slowly to stay", "reacts too slowly to stay"]}}, "log10_of_the_precursor's_uptake_on_Cu(111)_over_that_on_SiOCH": {"without the inhibitor": {"r²SCAN+rVV10": [13.2, 11.5, 10.2], "rev-vdW-DF2": [13.8, 11.9, 10.6], "optB88-vdW": [12.0, 10.5, 9.5], "spread": [1.8, 1.4, 1.1]}}, "at_250_C": {"the inhibitor": "By r²SCAN+rVV10, on Cu(111) the inhibitor stays but may not fill its layer, and on SiOCH it reacts too slowly to stay. On Cu(111) the layer's form lasts only if the H that it loses is carried off. On Cu(111) the full layer's free energy is about 0.6 eV a cell above that of 3 of its 6 molecules, with its by-product at 0.1 Pa, so it may not fill. On Cu(111) no rate is given for the layer's loss by heat. By rev-vdW-DF2 and optB88-vdW, on Cu(111) it doesn't stay.", "without the inhibitor": "By r²SCAN+rVV10, on Cu(111) the precursor binds by 3.6 eV and stays, and is assumed to be taken up at every collision, which is an upper limit, as any barrier on its way in is left out. On SiOCH the precursor is taken up by reacting (C–H* + RuO₄ → C–(RuO₄·H)*), at about 10^-7 s⁻¹. On SiOCH a reaction whose path wasn't found could be faster. Its calculated uptake is at least tenfold faster on Cu(111) by all 3 methods."}}, "run_times": {"about": "Measured hours of all the calculations that this pair draws on, most of which other records share. A card is a GPU.", "programs": ["dft", "dft", "PET-MAD-S 1.6.0", "dft-python", "simple-dftd3 1.7"], "r²SCAN+rVV10": {"core_hours": 1298.6}, "rev-vdW-DF2": {"core_hours": 126.15}, "optB88-vdW": {"core_hours": 118.23}, "HSE06-D3(BJ)": {"core_hours": 0.11, "card_hours": 0.09}, "ωB97M-V": {"core_hours": 0.3, "card_hours": 0.18}, "searches, and other runs": {"core_hours": 396.59, "card_hours": 0.2}}}